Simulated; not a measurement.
{"step": "CH3C(O)CHCCH2* → CH2CCHC(CH2)O* + H*", "face": "RuAl(110)", "about": "Part of a network of reactions for the thermal atomic layer deposition of RuAl on itself. The slab was cut from the crystal at rev-vdW-DF2's lattice (a = 2.993 Å), and is 6.3 Å thick, with its lowest 50% of atoms held and Al and Ru outermost. In rev-vdW-DF2 its surface energy is 42% above that of the lowest face that was tried, (100), at chemical potentials midway between those of the film's equilibria with its two neighbouring solids. In rev-vdW-DF2's tests of this slab with Cl, CO and an adatom, a finer k-mesh than the energies' moved an energy of adsorption by up to 0.007 eV (0.4%), a wider cell (where the site was the same) by 0.01 eV (0.6%), and more held layers by 0.05 eV (2.7%), where the percentages are of those energies' mean size. The clean slab has no moment in rev-vdW-DF2, but r²SCAN+rVV10 has a magnetic state that is 1 meV an atom lower, which isn't used.", "method": "Plane-wave PAW DFT in our DFT code. rev-vdW-DF2 made the structures and vibrations, from starts that learned potentials proposed, and r²SCAN+rVV10, optB88-vdW and RPBE are single points on those structures. optB88-vdW is close kin to rev-vdW-DF2, so their agreement shows little, and RPBE has no dispersion, so it binds large fragments too weakly. A star marks what is adsorbed. Each fragment is alone in its cell on a clean face, where a film that grows is crowded and rough. Energies are electronic, with no zero-point energy unless they say so. The slab is Al32Ru32, with its lowest 32 atoms held, in a cell of 1.01 nm² by 22.5 Å, with a dipole correction. Its k-mesh is 2×2 shifted for structures and 3×3 for energies, which are extrapolated from a Gaussian smearing of 0.2 eV. Each energy had a search for lower electronic states. rev-vdW-DF2's also tested for a magnet, and the other methods have spin only where it found one. Wavenumbers are with the slab held still, so by the reduced mass the stretch of a bond to one of its atoms is too low, by up to about half where that atom is much the lighter. Reactants and products are each at their lowest found, and apart, from runs that aren't among those timed here. Free molecules and solids were relaxed in rev-vdW-DF2 too, in cells and meshes of their own, and each method has one cutoff for them and the slab. Atoms count as bonded within 1.22 times the sum of their covalent radii plus 0.1 Å, and hollows of different stacking aren't told apart.", "search": "The learned potential PET-MAD began 18 scans and 40 guesses with the bonds half made, and refined the lowest, which it also tried at 24 other places. Another learned potential climbed from 32 copies of the lowest tops. DFT tried 3 of the lowest paths, and a lower one may exist. Moves between sites and conformers are taken to be faster than the step. One calculator jumped between all these structures, which is the likely cause of any warning on its trajectory's energy.", "known_errors": ["Against 15 barriers of small molecules on Ru, Rh, Ir and NiAl, derived from measurements (three are those of functionals that match molecular beams, one of them RPBE), the mean absolute error was 0.41 eV (46% of the mean size) in rev-vdW-DF2, 0.50 (55%) in r²SCAN+rVV10, 0.35 (39%) in optB88-vdW and 0.16 (18%) in RPBE. On average rev-vdW-DF2 put the 7 from the gas 0.56 eV (77%) too low, the 5 splittings on the surface 0.29 eV (31%) too low and the 3 recombinations 0.28 eV (22%) too high. In rev-vdW-DF2, 29 differences between them of over 0.2 eV (0.87 on average) were 58% off, and 86% had the right sign. So rev-vdW-DF2 missed our pass mark (0.2 eV and 25%, with differences under 50% off and 85% right in sign). RPBE met it. Trends between faces are barely tested. No measured case had a halogen, a precursor or a large ligand, or was on Mo or a silicide.", "A random 162 steps were searched again on PET-MAD alone, about three times as hard and from another seed. In rev-vdW-DF2 its top was over 0.1 eV lower (about 14% of a typical barrier) in 24, and that much higher in 11. Only 10 of the lower ones were converged saddles that lead to the products, and those were at most 0.5 eV lower.", "As a test of the program alone, VASP made r²SCAN+rVV10 single points on the same structures for 1099 steps of smaller fragments without spin. Its barriers differed from our DFT code's by a mean 0.004 eV (0.6% of their mean size), and by at most 0.03."], "outcome": "The top is a saddle that was converged on DFT's forces, with a negative curvature along its mode. DFT relaxations from its two sides gave the structures before and after it. Those could stop at 0.05 eV/Å, so either may be a shelf and no true minimum.", "top_above_the_reactants_eV": {"rev-vdW-DF2": 0.52, "r²SCAN+rVV10": 0.47, "optB88-vdW": 0.59, "RPBE": 0.77, "range": "0.30 eV, 51% of their mean size (0.12 eV without RPBE)"}, "top_above_the_free_molecule_eV": {"rev-vdW-DF2": -2.78, "r²SCAN+rVV10": -3.22, "optB88-vdW": -2.58, "RPBE": -0.97, "range": "2.25 eV, 94% of their mean size (0.64 eV without RPBE)", "signs": "agree"}, "reaction_energy_eV": {"rev-vdW-DF2": -0.12, "r²SCAN+rVV10": -0.25, "optB88-vdW": -0.06, "RPBE": 0.16, "range": "0.41 eV, 278% of their mean size (0.19 eV without RPBE)", "signs": "differ, but only by RPBE's"}, "rates": {"about": "By transition-state theory, at kT/h over the highest in free energy of the top and the two sides, with no tunnelling, diffusion or count of equivalent paths. Where two fragments meet, a constant is per site, and is to be multiplied by both coverages. The adsorbate's atoms vibrate harmonically on a rigid slab, with imaginary modes and those under 50 cm⁻¹ raised to that, which understates the entropy of what is loosely bound.", "°C": [200, 300, 400], "forward": {"rev-vdW-DF2_zero_point_change_to_the_top_eV": -0.14, "rev-vdW-DF2_prefactor_over_the_top_at_300_°C_per_s": "1.6e+12", "log10_rate_constant_per_s": {"rev-vdW-DF2": [8.1, 8.8, 9.4], "r²SCAN+rVV10": [8.6, 9.3, 9.7], "optB88-vdW": [7.3, 8.2, 8.8], "RPBE": [5.4, 6.7, 7.5], "range": [3.2, 2.6, 2.2], "range_without_RPBE": [1.3, 1.1, 0.9]}}, "backward": {"rev-vdW-DF2_zero_point_change_to_the_top_eV": -0.01, "rev-vdW-DF2_prefactor_over_the_top_at_300_°C_per_s": "1.7e+13", "log10_rate_constant_per_s": {"rev-vdW-DF2": [6.4, 7.6, 8.5], "r²SCAN+rVV10": [5.6, 6.9, 7.9], "optB88-vdW": [6.3, 7.6, 8.4], "RPBE": [6.8, 8.0, 8.8], "range": [1.2, 1.1, 0.9], "range_without_RPBE": [0.8, 0.7, 0.6]}}, "from_the_gas": {"about": "Of an ideal gas that is trapped at every collision, and then either leaves or takes this step, on 15 sites a nm².", "collisions_per_site_and_s_at_10_Pa": [8900.0, 8100.0, 7500.0], "log10_chance_per_collision": {"rev-vdW-DF2": [0.0, 0.0, 0.0], "r²SCAN+rVV10": [0.0, 0.0, 0.0], "optB88-vdW": [0.0, 0.0, 0.0], "RPBE": [0.0, 0.0, -0.1], "range": [0.0, 0.0, 0.1], "range_without_RPBE": [0.0, 0.0, 0.0]}}}, "in_rev-vdW-DF2": {"apart": {"CH3C(O)CHCCH2*": "C to 1 Ru (×2); C to 2 Ru; O to 1 Al and 1 Ru", "CH2CCHC(CH2)O*": "C to 1 Ru (×2); C to 1 Al and 2 Ru; C to 1 Al; O to 1 Al and 1 Ru", "H*": "H to 2 Ru"}, "along_the_path": {"before": {"eV_against_the_top_on_the_structures_mesh": -0.35, "parting_C8–H9_Å": 1.13, "bonded": "C to 1 Ru; C to 2 Ru; C to 1 Al; O to 1 Al and 1 Ru"}, "top": {"eV_against_the_top_on_the_structures_mesh": 0.0, "parting_C8–H9_Å": 1.49, "bonded": "C to 1 Ru (×2); C to 1 Al and 2 Ru; C to 1 Al (×2); H to 1 Ru; O to 1 Al and 1 Ru"}, "after": {"eV_against_the_top_on_the_structures_mesh": -0.42, "parting_C8–H9_Å": 2.33, "bonded": "C to 1 Ru (×2); C to 2 Ru; C to 1 Al (×2); H to 1 Ru; O to 1 Al and 1 Ru"}}, "at_the_top": {"bonds_to_the_slab_Å": {"C1–Ru(s)": [2.19], "C4–Ru(s)": [2.1, 2.17], "C4–Al(s)": [2.5], "C5–Al(s)": [2.27], "C7–Al(s)": [2.5], "C8–Ru(s)": [2.34], "H9–Ru(s)": [1.67], "O12–Al(s)": [1.85], "O12–Ru(s)": [2.25]}, "own_bonds_Å": {"C1–C4": 1.44, "C4–C5": 1.46, "C5–C7": 1.41, "C7–C8": 1.46, "C7–O12": 1.38}, "bader_charge_e": -1.55, "bader_charges_e": {"C1": -0.16, "C4": -0.33, "C5": -0.26, "C7": 0.42, "C8": -0.08, "O12": -1.25}, "work_function_eV": {"clean": 4.91, "with_it": 4.3}, "d_band_centre_of_the_bonded_atoms_when_clean_eV": -0.83, "largest_move_of_a_slab_atom_Å": 0.24, "wavenumbers_cm-1": "841i 105 145 159 206 238 291 324 350 398 419 485 516 541 621 687 743 831 867 881 935 1065 1084 1108 1143 1242 1269 1383 1418 1430 1864 2964 2993 3034 3035 3062", "structure_Å": "C1 0.00 0.00 2.15; H2 0.68 -0.82 2.39; H3 0.08 0.82 2.87; C4 -1.30 -0.30 1.61; C5 -2.48 0.39 2.12; H6 -2.38 1.26 2.78; C7 -3.73 -0.24 1.97; C8 -5.01 0.29 2.40; H9 -6.12 0.92 1.61; H10 -5.65 -0.47 2.85; H11 -4.91 1.18 3.04; O12 -3.64 -1.54 1.54; Ru(s) -0.11 0.68 0.07; Al(s) -2.76 0.83 -0.08; Ru(s) -1.85 -1.76 0.21; Ru(s) -5.39 0.71 0.13; Al(s) -4.57 -1.79 -0.04"}}, "notes": ["No barrier was sought between the gas and its adsorbed state."], "run_times": ["a search for a fragment's poses with the learned potential PET-MAD (76 atoms): 534 s on 16 vCPUs (AMD EPYC).", "a search for a step's saddles with the learned potential PET-MAD (76 atoms): 882 s on 16 vCPUs (Intel Xeon).", "rev-vdW-DF2 search for a saddle and its ends in our DFT code, with the learned potential PET-MAD choosing the steps, 2 runs (76 atoms): 282 to 380 s each on 16 vCPUs (AMD EPYC).", "rev-vdW-DF2 relaxation of a slab in our DFT code (64 atoms): 22 s on 16 vCPUs (AMD EPYC).", "rev-vdW-DF2 single point on a slab in our DFT code, with a search for lower electronic states, 3 runs (64 to 76 atoms): 40 to 566 s each on 16 vCPUs (Intel Xeon).", "r²SCAN+rVV10 single point on a slab in our DFT code, with a search for lower electronic states, 2 runs (64 to 76 atoms): 60 to 206 s each on 16 vCPUs (AMD EPYC, Intel Xeon).", "optB88-vdW single point on a slab in our DFT code, with a search for lower electronic states, 2 runs (64 to 76 atoms): 39 to 61 s each on 16 vCPUs (AMD EPYC, Intel Xeon).", "RPBE single point on a slab in our DFT code, with a search for lower electronic states, 2 runs (64 to 76 atoms): 17 to 22 s each on 16 vCPUs (AMD EPYC, Intel Xeon).", "searches for saddles and their ends with a learned potential, and not DFT (76 atoms): 10 s on one shared H100.", "rev-vdW-DF2 force constants of an adsorbate by finite differences in our DFT code, 2 runs (76 atoms): 310 to 378 s each on 16 vCPUs (AMD EPYC)."]}